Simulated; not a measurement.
{"formula": "Y6Ge2SiTe3", "space_group": "C2/m", "property": "electric field gradients and quadrupole couplings", "method": {"name": "r²SCAN+rVV10", "program": "dft", "known_error": "In our tests on 74 crystals, 83 quadrupole couplings of various elements lay typically 10% from the measured ones, and within 25% four times in five, though small ones can be far off."}, "notes": ["The gradients are for atoms at rest. Vzz is the tensor's principal value of largest size. A coupling is the size of eQVzz/h, for the isotope's tabulated quadrupole moment Q (Stone, IAEA, INDC(NDS)-0833, 2021). A site's number counts its element's sites in the structure's order.", "Spin–orbit coupling is left out, which can move the gradients at and beside Te. In our tests it moved some heavy elements' by next to nothing, and Bi's in Bi₂Se₃ by over half."], "caution": "Some of these results are doubtful; see the notes after them.", "values": {"sites": {"Y1": {"Vzz_1e21_V_per_m2": 0.6, "asymmetry": 0.2}, "Y2": {"Vzz_1e21_V_per_m2": 0.57, "asymmetry": 0.09}, "Y3": {"Vzz_1e21_V_per_m2": 0.6, "asymmetry": 0.17}, "Ge": {"Vzz_1e21_V_per_m2": 0.5, "asymmetry": 0.46, "Vzz_axis": "at 54° to its shortest bond (to Y)", "isotope": "73Ge", "quadrupole_coupling_size_MHz": 2.38, "highest_NQR_line_MHz": 0.389}, "Si": {"Vzz_1e21_V_per_m2": 0.21, "asymmetry": 0.84}, "Te1": {"Vzz_1e21_V_per_m2": null}, "Te2": {"Vzz_1e21_V_per_m2": null}}}, "structure": {"cell": {"a": 18.691, "b": 4.225, "c": 8.598, "beta": 104.69}, "sites": [["Y", "4i", 0.1594, 0, 0.1], ["Y", "4i", 0.1734, 0, 0.5662], ["Y", "4i", 0.4933, 0, 0.7677], ["Ge", "4i", 0.3334, 0, 0.6668], ["Si", "2a", 0, 0, 0], ["Te", "2c", 0, 0, 0.5], ["Te", "4i", 0.3332, 0, 0.1667]], "relaxed_in": "r²SCAN+rVV10", "starting_structure": "a calculated one from the Alexandria database"}, "ground_state": {"method": "r²SCAN+rVV10", "program": "dft", "energy_above_hull_meV_per_atom": 6, "magnetic_order": "none"}, "notes_on_the_results": {"notes": ["In 10²¹ V/m², Vzz comes out as +0.3 (asymmetry 0.01) at Te1 and +0.31 (asymmetry 0.24) at Te2. That isn't given as a value, since it changes much with the k-points.", "At Ge, a coarser mesh of k-points changes the gradient by 19%.", "By Löwdin's projections, Ge's p orbital along the axis of Vzz holds 1.18 electrons, and the two across it 1.14 each on average. These counts move charge from anions to cations, so they compare only between sites with like neighbours, and to about 0.03 electron. In our tests an imbalance of under 0.2 electron followed the gradient poorly.", "At Y1, Y2, Y3 and Si, a coarser mesh of k-points may change the gradient by up to a quarter, or by 0.04 × 10²¹ V/m² where it is small.", "Where the asymmetry is near 1, Vzz's sign and axis say little."]}, "run_times": {"this_property": ["r²SCAN+rVV10 single point with electric field gradients, 2 runs (12 atoms): 16 s (288 k-points) and 28 s (600 k-points) on 16 vCPUs (AMD EPYC).", "r²SCAN+rVV10 single point (12 atoms, 288 k-points): 22 s on 16 vCPUs (AMD EPYC).", "Together these used 18 vCPU-minutes."]}}